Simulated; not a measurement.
{"formula": "TlGeSbSe3", "space_group": "P2_1/m", "property": "orbital make-up of the electronic states", "method": {"name": "r²SCAN+rVV10, with Löwdin's projections of the states", "program": "our DFT code", "known_error": "In our tests on 61 crystals, our DFT code and VASP agreed within 0.05 eV on a centre and 1 point on a share nine times in ten, but another choice of orbitals often changes a share by 10 to 60% of itself, and typically moves a centre by 0.1 eV, or by 0.3 for an early metal's d and 0.7 for a metal's p."}, "notes": ["Our DFT code projects the states on free atoms' orbitals, made orthogonal by Löwdin's method, and our own script averages over energy, so counts and shares are approximate.", "A shell's centre is the mean energy of the middle 80% of its filled states, over all its element's atoms, and its marks are the means around their 10% and 90% points. Its count includes its share of the bonds, so a formally empty shell has one too.", "Energies are from the valence-band top, and states are counted down to −17 eV. A shell may have gaps between its marks, so its centre is a mean and needn't be a level. Weight in a distant band can pull a mark far out, and the centre too.", "The shares of the highest filled and the lowest empty state are means over any states that are degenerate with them. Those within 0.3 eV can differ, since a flatter band nearby can outweigh that state.", "The rest of the states lies in shells that aren't named, such as most elements' outer s, or in no orbital, as between the atoms.", "These states are calculated without spin–orbit coupling, which would split Sb 5p, Se 4p and Tl 6p.", "The remaining notes are on the crystal's structure and ground state.", "Without spin–orbit coupling, a narrow gap in r²SCAN+rVV10 of a compound of Sb, Te, Hg or Tl can be too wide as well as too narrow.", "With spin–orbit coupling a gap in r²SCAN+rVV10 is usually too narrow, so it needn't be nearer the real one than the gap without."], "structure": {"cell": {"a": 9.185, "b": 3.951, "c": 9.318, "beta": 103.11}, "sites": [["Tl", "2e", 0.1969, 0.25, 0.1665], ["Ge", "2e", 0.5373, 0.25, 0.1175], ["Sb", "2e", 0.1595, 0.25, 0.6385], ["Se", "2e", 0.4805, 0.25, 0.7042], ["Se", "2e", 0.816, 0.25, 0.1317], ["Se", "2e", 0.8468, 0.25, 0.5803]], "relaxed_in": "r²SCAN+rVV10", "starting_structure": "a calculated one from the Alexandria database"}, "values": {"filled_shells": {"Tl 6s": {"electrons_per_atom": 1.9, "centre_eV": -5.17, "lower_mark_eV": -6.8, "upper_mark_eV": -1.8}, "Tl 6p": {"electrons_per_atom": 1.0, "centre_eV": null, "lower_mark_eV": null, "upper_mark_eV": -1.0}, "Ge 4s": {"electrons_per_atom": 1.7, "centre_eV": -7.45, "lower_mark_eV": -11.9, "upper_mark_eV": -1.2}, "Ge 4p": {"electrons_per_atom": 2.2, "centre_eV": null, "lower_mark_eV": null, "upper_mark_eV": -1.3}, "Sb 5s": {"electrons_per_atom": 1.9, "centre_eV": -8.29, "lower_mark_eV": -12.5, "upper_mark_eV": -0.7}, "Sb 5p": {"electrons_per_atom": 2.4, "centre_eV": null, "lower_mark_eV": null, "upper_mark_eV": -2.4}, "Se 4p": {"electrons_per_atom": 4.4, "centre_eV": -2.84, "lower_mark_eV": -6.3, "upper_mark_eV": -0.9}}, "shares_within_0.3_eV_of_the_valence_band_top_percent": {"Se 4p": 66, "Ge 4s": 12, "Sb 5s": 9, "Ge 4p": 4, "Tl 6p": 3, "Tl 6s": 3, "Sb 5p": 1, "the rest": 3}, "shares_within_0.3_eV_of_the_conduction_band_bottom_percent": {"Tl 6p": 37, "Sb 5p": 20, "Se 4p": 13, "Ge 4p": 12, "Ge 4s": 3, "Tl 6s": 1, "Sb 5s": 1, "the rest": 14}, "shares_of_the_highest_filled_state_percent": {"Se 4p": 75, "Sb 5s": 11, "Ge 4s": 10, "Tl 6p": 2, "Sb 5p": 1, "Ge 4p": 1, "the rest": 2}, "shares_of_the_lowest_empty_state_percent": {"Tl 6p": 52, "Sb 5p": 13, "Ge 4p": 10, "Se 4p": 8, "Ge 4s": 2, "Tl 6s": 1, "Sb 5s": 1, "the rest": 14}}, "ground_state": {"method": "r²SCAN+rVV10", "program": "our DFT code", "energy_above_hull_meV_per_atom": 45, "magnetic_order": "none"}, "notes_on_the_results": {"notes": ["Part of Tl 6p lies far down, among the s bands, which pull its lower mark down to −13.6 eV, and can pull its centre too, which comes out at −4.94 eV, so neither is given as a value.", "Part of Ge 4p lies far down, among the s bands, which pull its lower mark down to −12.0 eV, and can pull its centre too, which comes out at −4.21 eV, so neither is given as a value.", "Part of Sb 5p lies far down, among the s bands, which pull its lower mark down to −11.7 eV, and can pull its centre too, which comes out at −4.62 eV, so neither is given as a value."]}, "run_times": {"this_property": ["Our DFT code, r²SCAN+rVV10 single point with density of states (12 atoms, 128 k-points, 588-point k-mesh for the density of states): 53 s on 16 vCPUs (Intel Xeon)."]}}